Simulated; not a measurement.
{"formula": "SrCaPb2Cl8", "space_group": "P2/m", "property": "electric field gradients and quadrupole couplings", "method": {"name": "r²SCAN+rVV10", "program": "dft", "known_error": "In our tests on 74 crystals, 83 quadrupole couplings of various elements lay typically 10% from the measured ones, and within 25% four times in five, though small ones can be far off."}, "notes": ["The gradients are for atoms at rest. Vzz is the tensor's principal value of largest size. A coupling is the size of eQVzz/h, for the isotope's tabulated quadrupole moment Q (Stone, IAEA, INDC(NDS)-0833, 2021). A site's number counts its element's sites in the structure's order.", "Spin–orbit coupling is left out, which can move the gradients at and beside Pb. In our tests it moved some heavy elements' by next to nothing, and Bi's in Bi₂Se₃ by over half.", "We haven't compared a gradient at Pb with measurement, so the known error doesn't cover it.", "The remaining notes are on the crystal's structure and ground state.", "Without spin–orbit coupling, the gap in r²SCAN+rVV10 of a halide of Tl or Pb is typically about 10% too narrow.", "With spin–orbit coupling a gap in r²SCAN+rVV10 is usually too narrow, so it needn't be nearer the real one than the gap without."], "caution": "Some of these results are doubtful; see the notes after them.", "structure": {"cell": {"a": 6.468, "b": 8.672, "c": 6.531, "beta": 90.12}, "sites": [["Sr", "1a", 0, 0, 0], ["Ca", "1b", 0, 0.5, 0], ["Pb", "2l", 0.5, 0.2557, 0.5], ["Cl", "2m", 0.2512, 0, 0.6387], ["Cl", "2n", 0.2408, 0.5, 0.6553], ["Cl", "4o", 0.2404, 0.2616, 0.1402]], "relaxed_in": "r²SCAN+rVV10", "starting_structure": "a calculated one from the Alexandria database"}, "values": {"sites": {"Sr": {"Vzz_1e21_V_per_m2": 3.49, "asymmetry": 0.47, "isotope": "87Sr", "quadrupole_coupling_size_MHz": 25.7, "highest_NQR_line_MHz": 4.21}, "Ca": {"Vzz_1e21_V_per_m2": 0.91, "asymmetry": 0.6, "isotope": "43Ca", "quadrupole_coupling_size_MHz": 0.895, "highest_NQR_line_MHz": 0.185}, "Pb": {"Vzz_1e21_V_per_m2": 5.62, "asymmetry": 0.6}, "Cl1": {"Vzz_1e21_V_per_m2": -5.51, "asymmetry": 0.21, "Vzz_axis": "at 73° to its shortest bond (to Sr)", "isotope": "35Cl", "quadrupole_coupling_size_MHz": 10.9, "highest_NQR_line_MHz": 5.48}, "Cl2": {"Vzz_1e21_V_per_m2": -6.72, "asymmetry": 0.27, "Vzz_axis": "at 74° to its shortest bond (to Ca)", "isotope": "35Cl", "quadrupole_coupling_size_MHz": 13.3, "highest_NQR_line_MHz": 6.72}, "Cl3": {"Vzz_1e21_V_per_m2": -4.97, "asymmetry": 0.92, "Vzz_axis": "at 81° to its shortest bond (to Ca)", "isotope": "35Cl", "quadrupole_coupling_size_MHz": 9.82, "highest_NQR_line_MHz": 5.56}}}, "ground_state": {"method": "r²SCAN+rVV10", "program": "dft", "energy_above_hull_meV_per_atom": 64, "magnetic_order": "none"}, "notes_on_the_results": {"notes": ["By Löwdin's projections, Cl1's p orbital along the axis of Vzz holds 1.91 electrons, and the two across it 1.79 each on average; Cl2's p orbital along the axis of Vzz holds 1.92 electrons, and the two across it 1.79 each on average; Cl3's p orbital along the axis of Vzz holds 1.90 electrons, and the two across it 1.81 each on average. These counts move charge from anions to cations, so they compare only between sites with like neighbours, and to about 0.03 electron. In our tests an imbalance of under 0.2 electron followed the gradient poorly.", "Where the asymmetry is near 1, Vzz's sign and axis say little."]}, "run_times": {"this_property": ["r²SCAN+rVV10 single point with electric field gradients (12 atoms, 96 k-points): 13 s on 16 vCPUs (Intel Xeon).", "r²SCAN+rVV10 single point (12 atoms, 96 k-points): 18 s on 16 vCPUs (Intel Xeon).", "Together these used 8.3 vCPU-minutes."]}}